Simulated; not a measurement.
{"formula": "La3Pt2Ge3", "space_group": "Cmcm", "property": "relaxed structure and formation energy", "method": {"name": "r²SCAN", "program": "dft", "known_error": "On alloys and other crystals with few anions or none in our tests, it missed measured formation enthalpies by 0.05 eV per atom and volumes by 1.5% on average. Its competing phases and elements may have used any of our builds. Put on one zero, their energies agreed within 0.13 meV per atom in nine of ten, but about one magnetic run in fifty ended in another state."}, "notes": ["A learned potential took the relaxation's first steps, and DFT finished it. No distortion of lower symmetry was looked for, except any that an order of spins or orbitals brings, so the crystal may be unstable against one.", "The values with spin–orbit coupling rest on a further run, with no atom moved. All the others leave it out.", "The hull is built from a list of measured and predicted phases of these elements, in the same method. Most of those were relaxed by a learned potential and then loosely by DFT, which in a few left the potential's cell as it was.", "In our tests the cohesive energies of 22 transition metals missed by 0.4 eV per atom on average, and a compound carries its elements' errors in proportion.", "The states at the Fermi level are averaged over about 0.1 eV.", "A label such as La1 counts that element's sites, in the structure's order.", "The formation energy is relative to double hcp La, fcc Pt and diamond Ge.", "Our list of phases has no other structure of this formula, so none was compared."], "structure": {"cell": {"a": 4.377, "b": 11.171, "c": 15.728}, "sites": [["La", "4c", 0, 0.0848, 0.25], ["La", "8f", 0, 0.3625, 0.0945], ["Pt", "8f", 0, 0.3505, 0.619], ["Ge", "4c", 0, 0.7949, 0.25], ["Ge", "8f", 0, 0.0885, 0.0482]], "relaxed_in": "r²SCAN", "before_relaxation": {"source": "a calculated one from the Alexandria database", "space_group": "Cmcm", "cell": {"a": 4.389, "b": 11.187, "c": 15.765}, "sites": [["La", "4c", 0, 0.0851, 0.25], ["La", "8f", 0, 0.3639, 0.0943], ["Pt", "8f", 0, 0.3486, 0.6197], ["Ge", "4c", 0, 0.7971, 0.25], ["Ge", "8f", 0, 0.091, 0.047]]}}, "values": {"formation_energy_eV_per_atom": -1.147, "energy_above_hull_meV_per_atom": 0, "cohesive_energy_eV_per_atom": 5.5, "band_gap_eV": 0.0, "states_at_fermi_level_per_eV_per_atom": 0.29, "unenhanced_sommerfeld_coefficient_mJ_per_K2_per_mol_of_atoms": 0.69, "density_g_per_cm3": 8.85, "volume_Å3_per_atom": 24.03, "magnetic_order": "none", "formation_energy_with_spin_orbit_eV_per_atom": -1.137, "band_gap_with_spin_orbit_eV": 0.0, "states_at_fermi_level_with_spin_orbit_per_eV_per_atom": 0.29, "dimensions_of_bonding": 3, "is_polar": false, "nearest_neighbours_Å": {"Ge–Ge": 2.49, "Pt–Ge": 2.55, "La–Pt": 3.09, "La–Ge": 3.15}, "neighbours": {"La1": "4 Pt at 3.09 Å, 5 Ge (2 at 3.17, 2 at 3.21 and 1 at 3.24 Å) and 2 La at 3.95 Å", "La2": "7 Ge at 3.15 to 3.42 Å, 4 Pt (1 at 3.23, 2 at 3.26 and 1 at 3.36 Å) and 1 La at 3.95 Å", "Pt": "3 Ge (2 at 2.55 and 1 at 2.62 Å) and 6 La at 3.09 to 3.36 Å", "Ge1": "2 Pt at 2.62 Å (104° apart) and 7 La (2 at 3.21, 1 at 3.24 and 4 at 3.37 Å)", "Ge2": "1 Ge at 2.49 Å, 2 Pt at 2.55 Å and 6 La at 3.15 to 3.42 Å"}, "lowest_mixture_of_other_formulas": [{"formula": "LaPtGe", "space_group": "I4_1md", "share_of_atoms": 0.6, "formation_energy_eV_per_atom": -1.206, "structure_is_from": "the Materials Project"}, {"formula": "La3Pt2Ge4", "space_group": "C2/m", "share_of_atoms": 0.225, "formation_energy_eV_per_atom": -1.111, "structure_is_by_analogy": true}, {"formula": "La4Ge3", "space_group": "I-43d", "share_of_atoms": 0.175, "formation_energy_eV_per_atom": -0.974, "structure_is_by_analogy": true}], "energy_above_that_mixture_meV_per_atom": -2}, "notes_on_the_results": {"notes": ["The relaxed crystal is itself among the listed phases, one from Alexandria.", "No lower state came from starting with parallel spins.", "Its electrons could fill whole bands, but these overlap the next by at least 1.14 eV."]}, "run_times": {"relaxation_and_ground_state": ["The learned potential PET-MAD, first guess at the structure, which DFT may not use (16 atoms): 12 s on 4 vCPUs (Intel Xeon).", "r²SCAN single point, 2 runs (16 atoms): 25 s (96 k-points, light settings) and 28 s (24 k-points, spin-polarised) on 4 vCPUs (AMD EPYC).", "r²SCAN single point, 3 runs (16 atoms): from 17 s (96 k-points, spin-polarised, light settings) to 19 s (288 k-points) on 16 vCPUs (AMD EPYC), summing to 53 s.", "r²SCAN relaxation (16 atoms, 120 k-points, 7 steps): 24 s on 16 vCPUs (AMD EPYC).", "r²SCAN single point with band energies (16 atoms, 120 k-points, bands at 130 k-points): 29 s on 16 vCPUs (AMD EPYC).", "r²SCAN single point with density of states (16 atoms, 54 k-points, 432-point k-mesh for the density of states): 21 s on 16 vCPUs (AMD EPYC).", "r²SCAN+SOC single point with density of states (16 atoms, 54 k-points, 432-point k-mesh for the density of states): 83 s on 16 vCPUs (AMD EPYC).", "Together these used 60 vCPU-minutes."]}}